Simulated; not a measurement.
{"formula": "Ba2BiInO6", "space_group": "Fm-3m", "property": "elastic stiffness", "method": {"name": "r²SCAN, from the stresses under strains of about 2% with the atoms relaxed, at 0 K", "program": "dft", "known_error": "In our tests of r²SCAN on semiconductors and insulators without moments, the bulk modulus was typically 6% from the measured one (167 crystals), and the shear modulus 4%, mostly too high (57)."}, "notes": ["The constants are the independent ones, in Voigt's notation.", "The first three moduli are a polycrystal's, as Hill's means of Reuss's and Voigt's bounds, and they give the sound speeds and the Debye temperature. The hydrostatic bulk modulus is a single crystal's, in the limit of zero pressure. The minimum conductivity is Cahill's estimate of what vibrations alone would carry in the same solid fully disordered, at high temperature, and isn't the crystal's.", "An elastically stable crystal can still have unstable vibrations.", "The values leave out spin–orbit coupling.", "The remaining notes are on the crystal's structure and ground state.", "The ground state's two gaps alone don't show whether spin–orbit coupling has inverted the bands.", "The gap of an oxide of Zn, Cd, In or tetravalent Sn in r²SCAN is often half the real one."], "structure": {"cell": {"a": 8.463}, "sites": [["Ba", "8c", 0.25, 0.25, 0.25], ["Bi", "4a", 0, 0, 0], ["In", "4b", 0.5, 0.5, 0.5], ["O", "24e", 0.247, 0, 0]], "relaxed_in": "r²SCAN", "starting_structure": "a calculated one from the Materials Cloud three-dimensional crystals database, as copied in the data set Massive Atomic Diversity"}, "values": {"bulk_modulus_GPa": 131, "shear_modulus_GPa": 80.1, "young_modulus_GPa": 200, "poisson_ratio": 0.25, "elastically_stable": true, "elastic_constants_GPa": {"C11": 247, "C12": 73.6, "C44": 75.8}, "density_g_per_cm3": 7.61, "hydrostatic_bulk_modulus_GPa": 131, "bulk_modulus_bounds_GPa": [131, 131], "shear_modulus_bounds_GPa": [79.9, 80.2], "universal_anisotropy_index": 0.02, "bulk_over_shear_modulus": 1.64, "young_moduli_along_x_y_z_GPa": [214, 214, 214], "linear_compressibilities_along_x_y_z_per_TPa": [2.53, 2.53, 2.53], "longitudinal_sound_speed_km_per_s": 5.6, "transverse_sound_speed_km_per_s": 3.24, "mean_sound_speed_km_per_s": 3.6, "debye_temperature_K": 433, "minimum_lattice_thermal_conductivity_W_per_m_K": 1.1}, "ground_state": {"method": "r²SCAN", "program": "dft", "energy_above_hull_meV_per_atom": 0, "magnetic_order": "none"}, "run_times": {"this_property": ["r²SCAN relaxation in a fixed cell for the elastic constants, 2 runs (10 atoms, 10×10×10 k-mesh, 6 steps): 44 to 61 s each on 16 vCPUs (AMD EPYC)."]}}